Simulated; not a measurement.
{"formula": "Ac4Ti4O11", "space_group": "Pm", "property": "orbital make-up of the electronic states", "method": {"name": "r²SCAN+U (U = 1.4 eV on Ti), with Löwdin's projections of the states", "program": "our DFT code", "known_error": "In our tests on eleven compounds of Cr to Ni, VASP's U, which acts on other orbitals than our DFT code's, gave the d states 1 to 9 points more of the valence edge, in one made the lowest empty state another band's, and moved the d states' centre up by up to 0.4 eV and the anion's p down by up to 0.6 in the five where those were compared, while another choice of orbitals often changes a share by 10 to 60% of itself."}, "notes": ["Our DFT code projects the states on free atoms' orbitals, made orthogonal by Löwdin's method, and our own script averages over energy, so counts and shares are approximate.", "A shell's centre is the mean energy of the middle 80% of its filled states, over all its element's atoms, and its marks are the means around their 10% and 90% points. Its count includes its share of the bonds, so a formally empty shell has one too.", "What a shell has below the lowest energy that is counted, as in the 2s bands of N, O and F, is left out, so its count can be short.", "Energies are from the valence-band top, and states are counted down to −12 eV. A shell may have gaps between its marks, so its centre is a mean and needn't be a level. Weight in a distant band can pull a mark far out, and the centre too.", "The U lowers the filled states of the shell that it acts on and raises the empty ones, so these figures depend on its size.", "The shares of the highest filled and the lowest empty state are means over any states that are degenerate with them. Those within 0.3 eV can differ, since a flatter band nearby can outweigh that state.", "The rest of the states lies in shells that aren't named, such as most elements' outer s, or in no orbital, as between the atoms. Most metals' empty p shells aren't projected on, so their neighbours' counts and shares take in part of that weight.", "The d shell of Ac is wide enough to take in part of the neighbours' states, so its weight in the filled states can be too high.", "The f shell of Ac is empty in the free atom, so its count is mixed in from other states, and its weight in the filled states depends much on the projection.", "The values leave out spin–orbit coupling.", "The remaining notes are on the crystal's structure and ground state.", "r²SCAN+U can choose the wrong magnetic order, or give one to a crystal that really has none.", "A U can give moments to a compound with one d electron that really has none, as it does the metal SrVO₃, and VO₂, whose ions really pair."], "caution": "The crystal's structure or ground state is in some doubt; see the notes after the results.", "structure": {"cell": {"a": 5.673, "b": 8.106, "c": 5.705, "beta": 90.64}, "sites": [["Ac", "1a", 0, 0, 0], ["Ac", "1a", 0.5005, 0, 0.5025], ["Ac", "1b", 0.0529, 0.5, 0.0056], ["Ac", "1b", 0.5446, 0.5, 0.4951], ["Ti", "2c", 0.0252, 0.2553, 0.4996], ["Ti", "2c", 0.5265, 0.2508, 0.9994], ["O", "1a", 0.0255, 0, 0.4419], ["O", "1a", 0.5318, 0, 0.0559], ["O", "1b", 0.5241, 0.5, 0.942], ["O", "2c", 0.2392, 0.2262, 0.7715], ["O", "2c", 0.3114, 0.2711, 0.2717], ["O", "2c", 0.7407, 0.2238, 0.7257], ["O", "2c", 0.8111, 0.2823, 0.2276]], "relaxed_in": "r²SCAN+U (U = 1.4 eV on Ti)", "starting_structure": "a calculated one from the Open Quantum Materials Database"}, "values": {"filled_shells": {"Ac 6d": {"electrons_per_atom": 1.2, "centre_eV": -5.49, "lower_mark_eV": -7.2, "upper_mark_eV": -1.3}, "Ac 5f": {"electrons_per_atom": 0.4, "centre_eV": -5.32, "lower_mark_eV": -7.2, "upper_mark_eV": -1.9}, "Ti 3d": {"electrons_per_atom": 2.2, "centre_eV": -4.05, "lower_mark_eV": -7.0, "upper_mark_eV": -0.9}, "O 2p": {"electrons_per_atom": 4.8, "centre_eV": -5.7, "lower_mark_eV": -7.1, "upper_mark_eV": -4.4}}, "shares_within_0.3_eV_of_the_valence_band_top_percent": {"Ti 3d": 33, "Ac 5f": 17, "Ac 6d": 14, "O 2p": 9, "the rest": 27}, "shares_within_0.3_eV_of_the_conduction_band_bottom_percent": {"Ti 3d": 89, "Ac 6d": 5, "O 2p": 4, "Ac 5f": 2, "the rest": 1}, "shares_of_the_highest_filled_state_percent": {"Ti 3d": 29, "Ac 5f": 22, "O 2p": 9, "Ac 6d": 9, "the rest": 32}, "shares_of_the_lowest_empty_state_percent": {"Ti 3d": 91, "Ac 6d": 5, "Ac 5f": 2, "O 2p": 1, "the rest": 1}}, "ground_state": {"method": "r²SCAN+U", "program": "our DFT code", "energy_above_hull_meV_per_atom": 39, "magnetic_order": "antiferromagnetic"}, "notes_on_the_results": {"notes": ["The remaining notes are on the crystal's structure and ground state.", "The lowest calculated mixture of competing phases rests on the fitted energy of Ti, with which that metal's compounds are usually off by 0.1 eV for each of its atoms, and seldom by over 0.3. Alloys and other metal-rich compounds of Ti are left out in r²SCAN+U, and one of them might lower the mixture.", "The electrons with a U may settle in several states, and this is the lowest that a search found in this cell."]}, "run_times": {"this_property": ["Our DFT code, r²SCAN+U single point with density of states (19 atoms, 180 k-points, 700-point k-mesh for the density of states, spin-polarised): 15 min on 16 vCPUs (Intel Xeon)."]}}